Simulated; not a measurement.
{"formula": "Rh2Se3", "space_group": "P-31c", "property": "band gap", "method": {"name": "HSE06, without phonons or spin–orbit coupling", "program": "dft", "known_error": "In our tests HSE06 closed several narrow gaps, of up to 0.3 eV, and an optical one of 0.75 eV. A zero can also be false where the real crystal has a lower symmetry."}, "notes": ["The calculation keeps the crystal's symmetry, so it could miss a gap that needs orbitals or charges to order, or atoms to pair."], "structure": {"cell": {"a": 6.37, "c": 11.246}, "sites": [["Rh", "2b", 0, 0, 0], ["Rh", "2c", "1/3", "2/3", 0.25], ["Rh", "4f", "1/3", "2/3", 0.5185], ["Se", "12i", 0.0203, 0.3457, 0.1156]], "relaxed_in": "r²SCAN", "starting_structure": "a calculated one from the Open Quantum Materials Database"}, "values": {"band_gap_eV": 0.0}, "ground_state": {"method": "r²SCAN", "program": "dft", "energy_above_hull_meV_per_atom": 47, "band_gap_eV": 0.0, "magnetic_order": "none"}, "notes_on_the_results": {"notes": ["The valence and conduction bands overlap, by at least 0.15 eV.", "The remaining notes are on the crystal's structure and ground state.", "The crystal lies 47 meV per atom above another structure of this formula, one from the Materials Project in space group Pbcn."]}, "run_times": {"this_property": ["HSE06 single point with band energies (20 atoms, 48 k-points, bands at 10 k-points): 2.6 min on 16 vCPUs (Intel Xeon).", "HSE06 single point (20 atoms, 48 k-points): 47 s on 16 vCPUs (Intel Xeon).", "Together these used 54 vCPU-minutes."]}}